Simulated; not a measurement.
{"formula": "La2Fe2O5S2", "space_group": "C2/m", "property": "effective masses", "method": {"name": "r²SCAN without spin–orbit coupling or phonons, as the bare bands' conductivity masses, averaged over each edge's carriers at 300 K", "program": "The DFT code and BoltzTraP2 26.3.1", "known_error": "We have no test on magnets, whose masses depend strongly on the functional."}, "notes": ["A carrier's mass is the harmonic mean over directions.", "The distance to the next band is the least at one k-point, among the states within 0.1 eV of the edge.", "The moments are held in their order, which a real crystal may have lost at 300 K. Another order, even of nearly the same energy, can halve or double a heavy mass.", "Values are capped at 50 mₑ. A heavier mass is only rough, and the interpolation's noise can make it far too light.", "The remaining notes are on the crystal's structure and ground state.", "r²SCAN can choose the wrong magnetic order, or give one to a crystal that really has none."], "caution": "The crystal's structure or ground state is in some doubt; see the notes after the results.", "values": {"electron_mass_mₑ": 0.98, "electron_masses_by_direction_mₑ": {"at 8° from c": 0.47, "along b": 1.7, "at 8° from the normal to the bc plane": 2.9}, "electron_density_of_states_mass_mₑ": 1.2, "effective_density_of_conduction_states_at_300_K_per_cm3": 3.4e+19, "distance_to_the_next_conduction_band_of_its_spin_eV": 0.16, "hole_mass_mₑ": 2.4, "hole_masses_by_direction_mₑ": {"along b": 0.91, "along a": 6.0, "normal to the ab plane": "over 50"}, "hole_density_of_states_mass_mₑ": 5.0, "effective_density_of_valence_states_at_300_K_per_cm3": 2.8e+20, "distance_to_the_next_valence_band_of_its_spin_eV": 0.13}, "structure": {"cell": {"a": 5.545, "b": 5.571, "c": 12.201, "beta": 94.72}, "sites": [["La", "4i", 0.4374, 0, 0.6955], ["Fe", "4i", 0.0287, 0, 0.1442], ["O", "2a", 0, 0, 0], ["O", "8j", 0.2129, 0.2523, 0.8013], ["S", "4i", 0.0797, 0, 0.4257]], "relaxed_in": "r²SCAN", "starting_structure": "a calculated one from the Alexandria database"}, "ground_state": {"method": "r²SCAN", "program": "dft", "energy_above_hull_meV_per_atom": 166, "magnetic_order": "antiferromagnetic"}, "notes_on_the_results": {"notes": ["Holes: 0.91 mₑ along b, 5.98 along a and 220 normal to the ab plane, with a harmonic mean of 2.37. Their density-of-states mass, with all bands and valleys, is 4.98 mₑ. At the edge's own wavevector, the next band of its spin lies 0.27 eV lower. Among the states within 0.1 eV of the edge, that vertical distance falls to about 0.13 eV.", "The magnetic cell is twice as large as the crystal's primitive cell. That folds the bands, so the next band can be the same one, brought from another wavevector.", "The remaining notes are on the crystal's structure and ground state.", "Without a U, the gap in r²SCAN of a compound with moments on an open d shell can be several times too narrow."]}, "run_times": {"this_property": ["r²SCAN single point with band energies, 6 runs (22 atoms, 120 k-points, spin-polarised): from 20 s (bands at 1 k-point) to 90 s (bands at 258 k-points) on 16 vCPUs (AMD EPYC), summing to 5.9 min.", "BoltzTraP2, band interpolation and Boltzmann transport (22 atoms, 20 bands, 504 irreducible k-points): 8 s on 4 vCPUs (Intel Xeon).", "Together these used 95 vCPU-minutes."]}}